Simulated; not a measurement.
{"formula": "PrV2O6(IO3)", "space_group": "Pbcm", "property": "lattice thermal conductivity", "of": {"temperature_K": 300}, "method": {"name": "the phonons' Boltzmann equation with three-phonon, four-phonon and isotope scattering, and wave-like tunnelling between branches, on forces from r²SCAN", "program": "Our DFT code, phono3py 4.13 and FourPhonon 1.3, with our own scripts for the force constants", "known_error": "In our test of r²SCAN near 300 K on 44 crystals that are bonded in three dimensions, it lay typically 13% above single crystals' measured values and 50% above polycrystals', and one in ten was off by a factor of 2."}, "notes": ["The conductivity is a mean over directions, for the perfect lattice as it is at 0 K, whether or not that survives to this temperature.", "The force constants were fitted to the forces in 36 randomly displaced supercells, with Born charges found by perturbation theory in our DFT code with r²SCAN.", "The strongest bonds set the cubic forces' share, which says little of a loosely held atom.", "The carriers' medians are weighted by the heat that each mode carries, and that of the free path needn't be the product of the other two. These medians follow whichever modes still carry the heat, so more scattering can raise them.", "The carriers' speed along a direction is only its part that way, and the figures that name no direction are of the mean.", "Branches are counted from the lowest at each wavevector.", "The phonons' mesh has 75 wavevectors, and a listed mode's share of the heat is that of all its equivalent wavevectors together. The modes nearest Γ also stand for the longer waves that the mesh misses, so their shares, and those of the lowest frequencies, depend on the mesh. The four-phonon rates are sampled at random, so the lifetime and share of a mode that is scattered mostly that way can be far off.", "Tunnelling between branches is in the conductivity, and is left out of the shares of the heat and of the medians.", "The 4f levels of Pr, which scatter phonons and hold heat in a real crystal, are left out.", "An element's sites are numbered in the order in which the structure lists them.", "Wavevectors q are in the reciprocal axes of the conventional cell.", "Our tests of these vibrations against measurement had no crystal with a partly filled 4f shell in the core.", "The values leave out spin–orbit coupling.", "The remaining notes are on the crystal's structure and ground state.", "Pr is calculated as trivalent, with its 4f electrons held in the core, so their moment and levels are left out. Its PAW file is pslibrary's, regenerated with an added f projector that was set by agreement with VASP.", "Pr's filled 4f level can really lie above the anions' bands, and narrow the gap greatly.", "The gap in r²SCAN is usually too narrow, unless a real 4f level lies inside it.", "The ground state's values with spin–orbit coupling are our DFT code's without it, plus the changes that VASP finds in r²SCAN, since our DFT code can't add it with our PAW files that hold 4f electrons in the core."], "structure": {"cell": {"a": 7.063, "b": 14.537, "c": 7.247}, "sites": [["Pr", "4d", 0.149, 0.0481, 0.25], ["V", "4c", 0.4667, 0.25, 0], ["V", "4d", 0.181, 0.7716, 0.25], ["I", "4d", 0.2969, 0.4438, 0.25], ["O", "4c", 0.7402, 0.25, 0], ["O", "4d", 0.0114, 0.695, 0.25], ["O", "4d", 0.0843, 0.8746, 0.25], ["O", "4d", 0.4668, 0.7782, 0.25], ["O", "4d", 0.4763, 0.9982, 0.25], ["O", "8e", 0.1746, 0.51, 0.0712], ["O", "8e", 0.3337, 0.1587, 0.0435]], "relaxed_in": "r²SCAN", "starting_structure": "a measured one from the Crystallography Open Database"}, "values": {"conductivity_W_per_m_K": 2.0, "conductivity_by_axis_W_per_m_K": {"a": 1.5, "b": 1.3, "c": 3.2}, "isotopically_pure_conductivity_W_per_m_K": 2.0, "conductivity_in_100_nm_grains_W_per_m_K": 1.8, "conductivity_by_axis_within_one_100_nm_grain_W_per_m_K": {"a": 1.3, "b": 1.1, "c": 2.9}, "frequency_below_which_heat_is_carried_in_100_nm_grains_cm-1": {"50%": 75, "90%": 381}, "percent_of_heat_by_the_lowest_three_branches_in_100_nm_grains": 37, "lattice_thermal_diffusivity_mm2_per_s": 0.94, "isochoric_heat_capacity_MJ_per_m3_K": 2.16, "heat_carriers": {"median_free_path_nm": 7.8, "median_speed_km_per_s": 2.2, "median_lifetime_ps": 3.7, "percent_of_heat_capacity_that_carries_half_the_heat": 1.3}, "heat_carriers_along_the_best_direction": {"median_speed_km_per_s": 1.9, "median_lifetime_ps": 2.3, "percent_of_heat_capacity_that_carries_half_the_heat": 2.3}, "heat_carriers_along_the_worst_direction": {"median_speed_km_per_s": 1.7, "median_lifetime_ps": 8.6, "percent_of_heat_capacity_that_carries_half_the_heat": 0.23}, "frequency_below_which_heat_is_carried_cm-1": {"50%": 59, "90%": 353}, "percent_of_heat_by_frequency_cm-1": {"0 to 100": 68, "100 to 200": 11, "200 to 300": 7, "300 to 400": 6, "400 to 500": 1, "500 to 600": 2, "over 600": 5}, "percent_of_heat_by_branch": {"1": 16, "2": 19, "3": 9, "4": 3, "5": 7, "6": 2, "7 to 156": 45}, "modes_that_carry_the_most_heat": [{"branch": 3, "at": "q = (1/5, 0, 0)", "equivalent_wavevectors": 2, "frequency_cm-1": 49, "speed_km_per_s": 4.5, "lifetime_ps": 8.3, "percent_of_heat": 3.4}, {"branch": 2, "at": "q = (0, 1/3, 0)", "equivalent_wavevectors": 2, "frequency_cm-1": 20, "speed_km_per_s": 2.5, "lifetime_ps": 33, "percent_of_heat": 3.4}, {"branch": 2, "at": "q = (0, 0, 1/5)", "equivalent_wavevectors": 2, "frequency_cm-1": 25, "speed_km_per_s": 3.0, "lifetime_ps": 18, "percent_of_heat": 3.1}, {"branch": 1, "at": "q = (0, 0, 1/5)", "equivalent_wavevectors": 2, "frequency_cm-1": 24, "speed_km_per_s": 2.5, "lifetime_ps": 25, "percent_of_heat": 3.0}, {"branch": 2, "at": "q = (1/5, 0, 1/5)", "equivalent_wavevectors": 4, "frequency_cm-1": 43, "speed_km_per_s": 3.0, "lifetime_ps": 10, "percent_of_heat": 2.9}, {"branch": 2, "at": "q = (0, 1/3, 1/5)", "equivalent_wavevectors": 4, "frequency_cm-1": 38, "speed_km_per_s": 3.0, "lifetime_ps": 9.8, "percent_of_heat": 2.7}, {"branch": 3, "at": "q = (0, 0, 1/5)", "equivalent_wavevectors": 2, "frequency_cm-1": 52, "speed_km_per_s": 4.2, "lifetime_ps": 7.9, "percent_of_heat": 2.7}, {"branch": 2, "at": "q = (1/5, 1/3, 0)", "equivalent_wavevectors": 4, "frequency_cm-1": 32, "speed_km_per_s": 2.5, "lifetime_ps": 13, "percent_of_heat": 2.5}], "heat_capacity_weighted_anharmonic_linewidth_percent_of_frequency": 2.8, "cubic_forces_at_classical_thermal_displacements_percent_of_harmonic": 15, "four_phonon_percent_of_heat_carrying_phonons_scattering": 17, "tunnelling_percent_of_conductivity": 25}, "ground_state": {"method": "r²SCAN", "program": "our DFT code", "energy_above_hull_meV_per_atom": 0, "magnetic_order_without_4f_moments": "none"}, "notes_on_the_results": {"notes": ["The conductivity would be 18% higher without four-phonon scattering, and unchanged in the relaxation-time approximation.", "Our own correction for the longest sound waves, which phono3py's mesh samples poorly, gives 12% of the conductivity.", "The grains' walls are taken to scatter every phonon. The conductivity in grains includes 0.51 W/(m K) of tunnelling, which was calculated again with the walls' scattering added to the modes' widths. The values by axis within one grain include tunnelling.", "Tunnelling isn't calculated again for the mean values without four-phonon scattering and with one isotope of each element, but is held at 0.50 W/(m K).", "By the fitted force constants, the lowest optical mode at Γ is 44 cm⁻¹, moving the atoms mostly along a, with 33% of its kinetic energy on Pr, 31% on I and 31% on O (14% on O6 and 10% on O5); and the lowest mode of the waves that double the cell, at q = (0, 1/2, 0), is 27 cm⁻¹, moving the atoms mostly along a, with 29% of its kinetic energy on Pr, 28% on O, 26% on I and 17% on V. Under 40 cm⁻¹ the fit can be off by tens of cm⁻¹, and can hide a weak instability. A mode can be low because its atoms are heavy, so these shares needn't show which atom is held most loosely.", "A separate calculation of its harmonic spectrum, by frozen waves, found no imaginary mode at its own wavevectors."]}, "run_times": {"this_property": ["Drawing of randomly displaced supercells: 4 s on 4 vCPUs (AMD EPYC).", "Our DFT code, r²SCAN single point, 40 runs: from 22 s (156 atoms, 2 k-points) to 3.7 min (260 atoms, 6 k-points) on 16 vCPUs, summing to 43 min.", "Our DFT code, r²SCAN DFPT permittivity and Born charges with their ground state (52 atoms, 24 k-points, 96-point k-mesh for the field's response in a reduced basis): 22 min on 16 vCPUs (Intel Xeon).", "phono3py and FourPhonon, phonon Boltzmann transport with three-phonon scattering and randomly sampled four-phonon processes, after a fit of force constants to given forces (52 atoms, 75 three-phonon q-points): 15 min on 16 vCPUs (AMD EPYC).", "Together these used 21 vCPU-hours."]}}